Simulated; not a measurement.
{"formula": "IrAu3Zn6", "space_group": "P2_1/m", "property": "Mössbauer parameters", "of": {"nucleus": "193Ir"}, "method": {"name": "r²SCAN", "program": "dft", "known_error": "These runs use's own PAW data, which differ from the ground state's."}, "notes": ["Spin–orbit coupling is left out, which can move the gradients at and beside Ir and Au. In our tests it moved some heavy elements' by next to nothing, and Bi's in Bi₂Se₃ by over half.", "Where the asymmetry is near 1, the signs and Vzz's axis say little."], "structure": {"cell": {"a": 8.129, "b": 4.103, "c": 9.086, "beta": 97.51}, "sites": [["Ir", "2e", 0.0469, 0.25, 0.3804], ["Au", "2e", 0.2473, 0.25, 0.0136], ["Au", "2e", 0.4648, 0.25, 0.6025], ["Au", "2e", 0.6551, 0.25, 0.2085], ["Zn", "2e", 0.1467, 0.25, 0.6737], ["Zn", "2e", 0.3406, 0.25, 0.3063], ["Zn", "2e", 0.5462, 0.25, 0.9032], ["Zn", "2e", 0.7744, 0.25, 0.5055], ["Zn", "2e", 0.8694, 0.25, 0.7924], ["Zn", "2e", 0.9449, 0.25, 0.0979]], "relaxed_in": "r²SCAN", "starting_structure": "a calculated one from the Alexandria database"}, "values": {"sites": {"Ir": {"isomer_shift_mm_per_s": -0.73, "quadrupole_splitting_mm_per_s": -0.98, "Vzz_1e21_V_per_m2": -5.73, "asymmetry": 0.83, "Vzz_axis": "at 56° to its shortest bond (to Zn)"}}}, "ground_state": {"method": "r²SCAN", "program": "dft", "energy_above_hull_meV_per_atom": 47, "magnetic_order": "none"}, "notes_on_the_results": {"notes": ["The parameters are for atoms at rest. Velocities are for the γ ray of 73 keV. The splitting has the sign of eQVzz, for the ground level's tabulated quadrupole moment Q of +751 mb (Stone, IAEA, INDC(NDS)-0833, 2021).", "By Löwdin's projections in the DFT code, Ir's d orbitals hold 8.63 electrons, and dxy + dx²−y² − (dxz + dyz)/2 − dz² is +0.02, with z along the axis of Vzz. These counts move charge from anions to cations, so they compare only between sites with like neighbours, and to about 0.03 electron. A positive imbalance makes Vzz more positive, but uneven p orbitals, which aren't counted, often outweigh it.", "The isomer shift is against Ir metal, from the density at the nucleus by a straight line that is fitted to the measured shifts of 7 sites. So few sites make the known error itself unsure, and five of them are complex ions, which we calculated in salts of our own choice."]}, "run_times": {"this_property": ["r²SCAN single point with electric field gradients (20 atoms, 616 k-points): 93 s on 16 vCPUs (Intel Xeon).", "r²SCAN single point with electric field gradients on a coarser k-mesh as a check (20 atoms, 294 k-points): 2.2 min on 4 vCPUs (Intel Xeon).", "r²SCAN single point (20 atoms, 294 k-points): 57 s on 16 vCPUs (Intel Xeon).", "Together these used 49 vCPU-minutes."]}}